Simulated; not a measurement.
{"formula": "MgPoO3", "space_group": "Pnma", "property": "orbital make-up of the electronic states", "method": {"name": "r²SCAN, with Löwdin's projections of the states", "program": "our DFT code", "known_error": "In our tests on 61 crystals, our DFT code and VASP agreed within 0.05 eV on a centre and 1 point on a share nine times in ten, but another choice of orbitals often changes a share by 10 to 60% of itself, and typically moves a centre by 0.1 eV, or by 0.3 for an early metal's d and 0.7 for a metal's p."}, "notes": ["Our DFT code projects the states on free atoms' orbitals, made orthogonal by Löwdin's method, and our own script averages over energy, so counts and shares are approximate.", "A shell's centre is the mean energy of the middle 80% of its filled states, over all its element's atoms, and its marks are the means around their 10% and 90% points. Its count includes its share of the bonds, so a formally empty shell has one too.", "What a shell has below the lowest energy that is counted, as in the 2s bands of N, O and F, is left out, so its count can be short.", "Energies are from the valence-band top, and states are counted down to −12 eV. A shell may have gaps between its marks, so its centre is a mean and needn't be a level. Weight in a distant band can pull a mark far out, and the centre too.", "The shares of the highest filled and the lowest empty state are means over any states that are degenerate with them. Those within 0.3 eV can differ, since a flatter band nearby can outweigh that state.", "The rest of the states lies in shells that aren't named, such as most elements' outer s, or in no orbital, as between the atoms. Most metals' empty p shells aren't projected on, so their neighbours' counts and shares take in part of that weight.", "These states are calculated without spin–orbit coupling, which would split Po 6p.", "The remaining notes are on the crystal's structure and ground state.", "Rough estimates, from structures that learned potentials relaxed, put some other structures of this formula higher, and DFT didn't calculate them.", "Nearly all the compounds of Po from which the hull is built are copies of like elements' compounds, so a missing competing phase is likelier than usual.", "Without spin–orbit coupling, the gap in r²SCAN of a compound of Pb, Bi or Po can be far wider than the real one, as it is in PbTe and Bi₂Te₃.", "With spin–orbit coupling a gap in r²SCAN is usually too narrow, so it needn't be nearer the real one than the gap without."], "structure": {"cell": {"a": 5.894, "b": 7.645, "c": 5.352}, "sites": [["Mg", "4a", 0, 0, 0], ["Po", "4c", 0.0426, 0.25, 0.4895], ["O", "4c", 0.4508, 0.25, 0.6402], ["O", "8d", 0.1792, 0.5605, 0.662]], "relaxed_in": "r²SCAN", "starting_structure": "a guess, made by putting other elements into another crystal's structure, with its cell estimated from like compounds, by learned potentials and a fit to DFT's volumes"}, "values": {"filled_shells": {"Po 6p": {"electrons_per_atom": 1.7, "centre_eV": -4.33, "lower_mark_eV": -5.4, "upper_mark_eV": -2.0}, "O 2p": {"electrons_per_atom": 5.2, "centre_eV": -2.46, "lower_mark_eV": -4.9, "upper_mark_eV": -0.8}}, "shares_within_0.3_eV_of_the_valence_band_top_percent": {"O 2p": 80, "Po 6p": 4, "the rest": 16}, "shares_within_0.3_eV_of_the_conduction_band_bottom_percent": {"Po 6p": 62, "O 2p": 22, "the rest": 16}, "shares_of_the_highest_filled_state_percent": {"O 2p": 79, "Po 6p": 3, "the rest": 18}, "shares_of_the_lowest_empty_state_percent": {"Po 6p": 63, "O 2p": 20, "the rest": 17}}, "ground_state": {"method": "r²SCAN", "program": "our DFT code", "energy_above_hull_meV_per_atom": 0, "magnetic_order": "none"}, "run_times": {"this_property": ["Our DFT code, r²SCAN single point with density of states (20 atoms, 100 k-points, 880-point k-mesh for the density of states): 61 s on 16 vCPUs (Intel Xeon)."]}}